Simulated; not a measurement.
{"material": "Pb(001) on NiSi₂(110) (fluorite structure)", "family": "metal films on silicides and a germanide", "design": {"metal": "Pb(001)", "substrate": "NiSi2(110)"}, "interface": "Pb(001) on NiSi₂(110) (fluorite structure)", "metal_structure": "fcc", "model": "A clean film on a clean face, at 0 K. It is strained to a common cell with at least six of its atoms to a layer, and never to a smaller one or a multiple of that, even where the two lattices match, so it usually meets the face at many different sites. The work of adhesion is the work to part them, or twice the metal's surface energy if that is less. The contact angle follows from it by the Young–Dupré equation.", "method": "r²SCAN+rVV10 with PAW at 450 eV, in the DFT code. The learned potential PET-MAD searched for the face's reconstruction and the film's placing, and DFT relaxed the lowest that it found, with the ceramic's lower half held and the film's outer layers rigid. There is no dipole correction. Each material's crystal and surface energy, and an insulator's band edges, were calculated once beforehand, and aren't among this design's timed runs.", "check_against_measurements": {"summary": "No measurement of wetting was found for these crystals, so the values are unchecked. On insulating oxides and halides, the same method's changes were 0.73 J/m² off, against 0.84 for predicting none.", "properties": {}}, "work_of_adhesion_J_per_m2": 0.93, "work_to_part_J_per_m2": 1.09, "work_to_part_before_sides_relax_J_per_m2": 1.37, "work_to_part_by_PET_MAD_J_per_m2": 0.74, "given_back_as_sides_relax_J_per_m2": {"film": 0.22, "ceramic": 0.06}, "contact_angle_degrees": 0, "metal_surface_energy_J_per_m2": 0.47, "ceramic_surface_energy_mean_of_both_faces_J_per_m2": 1.48, "first_layer_above_highest_ceramic_atom_angstrom": 2.49, "first_layer_to_nearest_ceramic_atom": {"Pb–Ni": {"least_angstrom": 2.73, "mean_angstrom": 3.21, "film_atoms": 10, "film_atoms_near_the_least": 6, "near_means_within_angstrom": 0.35}, "Pb–Si": {"least_angstrom": 2.76, "mean_angstrom": 2.94, "film_atoms": 10, "film_atoms_near_the_least": 9, "near_means_within_angstrom": 0.35}}, "in_the_top_angstrom_of_a_cell_of_the_bare_face": "2 Si and 1 Ni", "area_angstrom2": 122.6, "film_principal_strains": [0.0295, -0.0293], "angle_as_laid_between_film_shortest_in_plane_bond_and_face_shortest_repeat_degrees": 27.9, "k_mesh": [4, 2, 1], "crystals": ["NiSi₂ is indexed in Fm-3m, with a = 5.376 Å, as DFT relaxed it. It started from the Crystallography Open Database's entry 1537763, which PET-MAD relaxed first."], "structure_relaxed_by_PET_MAD": {"cell_angstrom": [[7.603, 0.0, 0.0], [0.0, 16.129, 0.0], [0.0, 0.0, 29.016]], "elements": ["Ni", "Ni", "Ni", "Ni", "Ni", "Ni", "Si", "Si", "Si", "Si", "Si", "Si", "Si", "Si", "Si", "Si", "Si", "Si", "Ni", "Ni", "Ni", "Ni", "Ni", "Ni", "Si", "Si", "Si", "Si", "Si", "Si", "Si", "Si", "Si", "Si", "Si", "Si", "Ni", "Ni", "Ni", "Ni", "Ni", "Ni", "Si", "Si", "Si", "Si", "Si", "Si", "Si", "Si", "Si", "Si", "Si", "Si", "Ni", "Ni", "Ni", "Ni", "Ni", "Ni", "Si", "Si", "Si", "Si", "Si", "Si", "Si", "Si", "Si", "Si", "Si", "Si", "Ni", "Ni", "Ni", "Ni", "Ni", "Ni", "Si", "Si", "Si", "Si", "Si", "Si", "Si", "Si", "Si", "Si", "Si", "Si", "Pb", "Pb", "Pb", "Pb", "Pb", "Pb", "Pb", "Pb", "Pb", "Pb", "Pb", "Pb", "Pb", "Pb", "Pb", "Pb", "Pb", "Pb", "Pb", "Pb", "Pb", "Pb", "Pb", "Pb", "Pb", "Pb", "Pb", "Pb", "Pb", "Pb", "Pb", "Pb", "Pb", "Pb", "Pb", "Pb", "Pb", "Pb", "Pb", "Pb"], "positions_angstrom": [[1.898, 2.687, 5.594], [1.898, 8.063, 5.594], [1.898, 13.44, 5.594], [5.7, 2.687, 5.594], [5.7, 8.063, 5.594], [5.7, 13.44, 5.594], [7.601, 1.258, 5.5], [7.601, 6.635, 5.5], [7.601, 12.011, 5.5], [3.799, 1.258, 5.5], [3.799, 6.635, 5.5], [3.799, 12.011, 5.5], [7.601, 4.116, 5.5], [7.601, 9.492, 5.5], [7.601, 14.868, 5.5], [3.799, 4.116, 5.5], [3.799, 9.492, 5.5], [3.799, 14.868, 5.5], [0.001, 16.128, 7.509], [0.001, 5.376, 7.509], [0.001, 10.752, 7.509], [3.803, 16.128, 7.509], [3.803, 5.376, 7.509], [3.803, 10.752, 7.509], [1.901, 4.031, 7.402], [1.901, 9.407, 7.402], [1.901, 14.783, 7.402], [5.703, 4.031, 7.402], [5.703, 9.407, 7.402], [5.703, 14.783, 7.402], [1.901, 1.345, 7.402], [1.901, 6.721, 7.402], [1.901, 12.097, 7.402], [5.703, 1.345, 7.402], [5.703, 6.721, 7.402], [5.703, 12.097, 7.402], [1.901, 2.688, 9.35], [1.901, 8.064, 9.35], [1.901, 13.44, 9.35], [5.702, 2.688, 9.35], [5.702, 8.064, 9.35], [5.702, 13.44, 9.35], [0.0, 1.344, 9.35], [0.0, 6.72, 9.35], [0.0, 12.096, 9.35], [3.802, 1.344, 9.35], [3.802, 6.72, 9.35], [3.802, 12.096, 9.35], [0.0, 4.032, 9.35], [0.0, 9.408, 9.35], [0.0, 14.785, 9.35], [3.802, 4.032, 9.35], [3.802, 9.408, 9.35], [3.802, 14.785, 9.35], [0.002, 0.0, 11.243], [-0.002, 5.378, 11.216], [-0.004, 10.75, 11.246], [3.807, 0.011, 11.218], [3.801, 5.374, 11.209], [3.793, 10.741, 11.216], [1.908, 4.039, 11.258], [1.89, 9.394, 11.286], [1.909, 14.786, 11.271], [5.71, 4.034, 11.26], [5.696, 9.398, 11.286], [5.694, 14.784, 11.274], [1.906, 1.353, 11.284], [1.897, 6.714, 11.257], [1.907, 12.096, 11.276], [5.716, 1.356, 11.287], [5.692, 6.713, 11.258], [5.695, 12.092, 11.27], [1.943, 2.723, 13.086], [1.871, 8.023, 13.106], [1.917, 13.442, 13.1], [5.741, 2.721, 13.107], [5.662, 8.026, 13.09], [5.69, 13.437, 13.097], [0.039, 1.35, 13.205], [-0.042, 6.662, 13.214], [0.003, 12.104, 13.19], [3.832, 1.334, 13.182], [3.762, 6.666, 13.195], [3.813, 12.04, 13.197], [0.046, 4.093, 13.209], [-0.029, 9.388, 13.195], [0.001, 14.775, 13.177], [3.849, 4.081, 13.193], [3.773, 9.427, 13.184], [3.795, 14.839, 13.2], [8.168, 16.045, 15.753], [5.449, 14.063, 15.781], [9.82, 12.712, 15.772], [6.441, 19.192, 15.814], [11.301, 17.115, 16.013], [8.844, 23.673, 15.811], [5.517, 22.576, 15.584], [9.727, 20.326, 15.615], [7.114, 26.862, 15.755], [11.597, 25.746, 16.03], [10.646, 14.888, 18.409], [7.641, 13.384, 18.328], [4.651, 11.851, 18.41], [9.068, 18.291, 18.374], [6.095, 16.599, 18.371], [10.807, 23.021, 18.368], [7.639, 21.429, 18.365], [4.48, 19.866, 18.352], [9.195, 26.297, 18.366], [6.25, 24.565, 18.347], [8.414, 15.813, 21.039], [5.373, 14.2, 21.039], [9.935, 12.588, 21.039], [6.894, 19.039, 21.039], [11.456, 17.426, 21.039], [8.414, 23.878, 21.039], [5.373, 22.265, 21.039], [9.935, 20.652, 21.039], [6.894, 27.103, 21.039], [11.456, 25.491, 21.039], [10.695, 15.007, 23.516], [7.654, 13.394, 23.516], [4.613, 11.781, 23.516], [9.175, 18.233, 23.516], [6.133, 16.62, 23.516], [10.695, 23.071, 23.516], [7.654, 21.458, 23.516], [4.613, 19.846, 23.516], [9.175, 26.297, 23.516], [6.133, 24.684, 23.516]]}, "structure_relaxed_by_DFT": {"cell_angstrom": [[7.603, 0.0, 0.0], [0.0, 16.129, 0.0], [0.0, 0.0, 29.016]], "elements": ["Ni", "Ni", "Ni", "Ni", "Ni", "Ni", "Si", "Si", "Si", "Si", "Si", "Si", "Si", "Si", "Si", "Si", "Si", "Si", "Ni", "Ni", "Ni", "Ni", "Ni", "Ni", "Si", "Si", "Si", "Si", "Si", "Si", "Si", "Si", "Si", "Si", "Si", "Si", "Ni", "Ni", "Ni", "Ni", "Ni", "Ni", "Si", "Si", "Si", "Si", "Si", "Si", "Si", "Si", "Si", "Si", "Si", "Si", "Ni", "Ni", "Ni", "Ni", "Ni", "Ni", "Si", "Si", "Si", "Si", "Si", "Si", "Si", "Si", "Si", "Si", "Si", "Si", "Ni", "Ni", "Ni", "Ni", "Ni", "Ni", "Si", "Si", "Si", "Si", "Si", "Si", "Si", "Si", "Si", "Si", "Si", "Si", "Pb", "Pb", "Pb", "Pb", "Pb", "Pb", "Pb", "Pb", "Pb", "Pb", "Pb", "Pb", "Pb", "Pb", "Pb", "Pb", "Pb", "Pb", "Pb", "Pb", "Pb", "Pb", "Pb", "Pb", "Pb", "Pb", "Pb", "Pb", "Pb", "Pb", "Pb", "Pb", "Pb", "Pb", "Pb", "Pb", "Pb", "Pb", "Pb", "Pb"], "positions_angstrom": [[1.898, 2.687, 5.594], [1.898, 8.063, 5.594], [1.898, 13.44, 5.594], [5.7, 2.687, 5.594], [5.7, 8.063, 5.594], [5.7, 13.44, 5.594], [7.601, 1.258, 5.5], [7.601, 6.635, 5.5], [7.601, 12.011, 5.5], [3.799, 1.258, 5.5], [3.799, 6.635, 5.5], [3.799, 12.011, 5.5], [7.601, 4.116, 5.5], [7.601, 9.492, 5.5], [7.601, 14.868, 5.5], [3.799, 4.116, 5.5], [3.799, 9.492, 5.5], [3.799, 14.868, 5.5], [0.001, 16.128, 7.509], [0.001, 5.376, 7.509], [0.001, 10.752, 7.509], [3.803, 16.128, 7.509], [3.803, 5.376, 7.509], [3.803, 10.752, 7.509], [1.901, 4.031, 7.402], [1.901, 9.407, 7.402], [1.901, 14.783, 7.402], [5.703, 4.031, 7.402], [5.703, 9.407, 7.402], [5.703, 14.783, 7.402], [1.901, 1.345, 7.402], [1.901, 6.721, 7.402], [1.901, 12.097, 7.402], [5.703, 1.345, 7.402], [5.703, 6.721, 7.402], [5.703, 12.097, 7.402], [1.901, 2.688, 9.35], [1.901, 8.064, 9.35], [1.901, 13.44, 9.35], [5.702, 2.688, 9.35], [5.702, 8.064, 9.35], [5.702, 13.44, 9.35], [0.0, 1.344, 9.35], [0.0, 6.72, 9.35], [0.0, 12.096, 9.35], [3.802, 1.344, 9.35], [3.802, 6.72, 9.35], [3.802, 12.096, 9.35], [0.0, 4.032, 9.35], [0.0, 9.408, 9.35], [0.0, 14.785, 9.35], [3.802, 4.032, 9.35], [3.802, 9.408, 9.35], [3.802, 14.785, 9.35], [0.002, 0.002, 11.244], [0.001, 5.379, 11.208], [-0.001, 10.747, 11.244], [3.807, 0.014, 11.224], [3.802, 5.377, 11.197], [3.795, 10.737, 11.218], [1.912, 4.047, 11.237], [1.886, 9.394, 11.269], [1.908, 14.791, 11.262], [5.706, 4.05, 11.236], [5.7, 9.395, 11.279], [5.695, 14.788, 11.263], [1.902, 1.358, 11.279], [1.9, 6.706, 11.236], [1.907, 12.093, 11.264], [5.719, 1.356, 11.268], [5.691, 6.708, 11.239], [5.697, 12.087, 11.258], [1.938, 2.751, 13.064], [1.879, 8.012, 13.069], [1.916, 13.442, 13.072], [5.733, 2.744, 13.064], [5.669, 8.007, 13.068], [5.689, 13.431, 13.066], [0.024, 1.401, 13.158], [-0.034, 6.668, 13.175], [-0.0, 12.126, 13.154], [3.832, 1.398, 13.094], [3.755, 6.66, 13.182], [3.814, 12.058, 13.182], [0.039, 4.09, 13.178], [-0.017, 9.35, 13.16], [0.001, 14.745, 13.149], [3.855, 4.095, 13.185], [3.772, 9.372, 13.1], [3.794, 14.818, 13.192], [8.153, 16.165, 15.607], [5.474, 14.044, 15.72], [9.801, 12.737, 15.713], [6.29, 19.353, 15.713], [11.342, 16.929, 15.792], [8.981, 23.518, 15.709], [5.55, 22.7, 15.54], [9.668, 20.221, 15.57], [7.114, 26.818, 15.63], [11.567, 25.904, 15.829], [10.662, 14.885, 18.358], [7.642, 13.414, 18.246], [4.624, 11.884, 18.354], [9.136, 18.31, 18.318], [6.15, 16.666, 18.272], [10.776, 23.044, 18.36], [7.633, 21.443, 18.331], [4.52, 19.892, 18.343], [9.162, 26.23, 18.249], [6.196, 24.571, 18.296], [8.407, 15.805, 20.824], [5.366, 14.192, 20.824], [9.928, 12.579, 20.824], [6.886, 19.031, 20.824], [11.448, 17.418, 20.824], [8.407, 23.869, 20.824], [5.366, 22.256, 20.824], [9.928, 20.644, 20.824], [6.886, 27.095, 20.824], [11.448, 25.482, 20.824], [10.688, 14.998, 23.301], [7.647, 13.386, 23.301], [4.606, 11.773, 23.301], [9.168, 18.224, 23.301], [6.126, 16.611, 23.301], [10.688, 23.063, 23.301], [7.647, 21.45, 23.301], [4.606, 19.837, 23.301], [9.168, 26.288, 23.301], [6.126, 24.676, 23.301]]}, "work_of_adhesion_is_capped": "The calculated work to part is larger than the metal's own work of cohesion, so the work of adhesion is the latter. The work to part is the interface's, and a margin of under about 0.1 J/m² doesn't settle which would break first.", "run_times": ["search of a film's placings with PET-MAD (130 atoms): 57 s on 16 vCPUs (Intel Xeon).", "r²SCAN+rVV10 relaxation of a slab, 5 runs (40 to 130 atoms): 65 to 583 s each on 16 vCPUs (AMD EPYC, Intel Xeon)."]}